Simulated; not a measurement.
{"formula": "RbZn(HSeO3)2Br", "space_group": "P2/c", "property": "large polarons", "method": {"name": "r²SCAN, by Fröhlich's model and Feynman's solution of it, from the band masses, the Born charges and the vibrations at Γ", "program": "dft", "known_error": "In our tests on six simple semiconductors and halides, the electrons' coupling lay within 20% of the value that follows from measurements in five (listed by Devreese, arXiv:cond-mat/0004497) and was half of it in CuCl (whose measured phonon we took from memory), and holes, edges of d or f bands and compounds of Pb, Bi or Po weren't tested."}, "notes": ["Spin–orbit coupling is left out. Where an edge is made of the levels of Se or Br, other than s levels, it can change that carrier's mass severalfold, and the other values change with the mass.", "Masses are in electron masses, at the polar phonons' energy from each band edge, and α is the Fröhlich coupling. The model leaves out short-range forces, which can trap a carrier whatever its α.", "Here k is in the reciprocal vectors of the cell that is given.", "The remaining notes are on the crystal's structure and ground state.", "The gap in r²SCAN is typically 20 to 30% too narrow, by our tests."], "values": {"electron_frohlich_coupling": 4.29, "electron_polaron_binding_meV": 171, "electron_polaron_mass_m_e": 3.5, "hole_frohlich_coupling": null, "hole_polaron_binding_meV": null, "hole_polaron_mass_m_e": null, "mean_longitudinal_polar_phonon_meV": 38}, "structure": {"cell": {"a": 6.489, "b": 6.264, "c": 10.732, "beta": 103.35}, "sites": [["Rb", "2e", 0, 0.167, 0.25], ["Zn", "2f", 0.5, 0.5521, 0.25], ["H", "4g", 0.0667, 0.3421, 0.59], ["Se", "4g", 0.295, 0.3157, 0.9869], ["Br", "2f", 0.5, 0.9436, 0.25], ["O", "4g", 0.035, 0.2203, 0.9239], ["O", "4g", 0.2464, 0.4534, 0.1145], ["O", "4g", 0.3133, 0.4879, 0.3827]], "relaxed_in": "r²SCAN", "starting_structure": "a calculated one from the Materials Project"}, "ground_state": {"method": "r²SCAN", "program": "dft", "energy_above_hull_meV_per_atom": 0, "magnetic_order": "none"}, "notes_on_the_results": {"notes": ["ε∞ is 2.91 and ε₀ is 6.38, and 1/ε∞ − 1/ε₀, as a mean over directions, is 0.185. The longitudinal polar modes that screen most lie between 12 and 100 meV. One mean stands for them only roughly.", "Electrons, at Γ: the conductivity mass is 1.2, and α uses ⟨√m⟩² = 1.2. Summed over the polar modes, α is 4.29, and with a mean phonon of 37 meV the length √(ħ/2mω) is 9.1 Å. The polaron is bound by 171 meV, and its mass is 3.5.", "Holes, at the zone-boundary point k = (0, 0.5, 0): the conductivity mass is 2.3, and α uses ⟨√m⟩² = 2.5. Summed over the polar modes, α is 6.02, and with a mean phonon of 37 meV the length √(ħ/2mω) is 6.4 Å. The polaron is bound by 251 meV, and its mass is 22. The polaron's binding and mass are unsure, since so strongly coupled a carrier may well trap itself and hop, which a large polaron's model doesn't describe. None of these numbers for the holes counts as a value, since in r²SCAN another valley at the zone-boundary point k = (0.5, 0, 0), or a flat stretch of the band, lies within 0.05 eV of their edge, and the model leaves that out."]}, "run_times": {"this_property": ["r²SCAN DFPT Γ-point phonons, permittivity and Born charges with their ground state (26 atoms, 24 k-points, further k-points of its own for the field's response): 49 s on 16 vCPUs (Intel Xeon).", "r²SCAN single point with band energies, 4 runs (26 atoms, 24 k-points): from 9 s (bands at 15 k-points) to 21 s (bands at 105 k-points) on 16 vCPUs (Intel Xeon), summing to 65 s.", "r²SCAN single point with band energies (26 atoms, 24 k-points, bands at 10 k-points): 14 s on 4 vCPUs (Intel Xeon).", "Together these used 31 vCPU-minutes."]}}